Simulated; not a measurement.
{"formula": "SrCaAs2", "space_group": "P-62m", "property": "Seebeck coefficient against doping and temperature", "of": {"carriers": "holes"}, "method": {"name": "Boltzmann equation at a constant relaxation time, on r²SCAN's bands with spin–orbit coupling and without rVV10", "program": "The DFT code and BoltzTraP2 26.3.1", "known_error": "In our tests on 18 doped crystals with gaps under 1 eV in r²SCAN, it missed 76 measured coefficients by 24 μV/K in the median, and nine in ten by under 100."}, "notes": ["BoltzTraP2 interpolated the bands from 393 k-points that symmetry leaves distinct, and misses further points near the edges by about 1 meV.", "Each mass is that of one parabolic band with as many holes and the same conductivity or Seebeck coefficient. Those are of the holes alone, and count the undoped crystal's own among them.", "The values without an axis are for grains of all orientations side by side.", "While one sign of carrier conducts, the coefficient depends on how the relaxation time changes with energy, and not on its length. The second set of values has scattering in proportion to the density of states, which in doped crystals missed measurements by more, nearly always falling short, and sometimes had the wrong sign.", "Doping only moves the Fermi level in the static crystal's bands, which is crude at 10²¹ per cm³. Phonon drag and polarons are left out, and whether the crystal can be so doped or so heated isn't calculated."], "caution": "Some of these results are doubtful; see the notes after them.", "structure": {"cell": {"a": 8.027, "c": 6.083}, "sites": [["Sr", "3f", 0.3544, 0, 0], ["Ca", "3g", 0.6856, 0, 0.5], ["As", "2e", 0, 0, 0.2118], ["As", "4h", "1/3", "2/3", 0.2946]], "relaxed_in": "r²SCAN+rVV10", "starting_structure": "a calculated one, made by putting other elements into a structure from the Materials Project or the Crystallography Open Database and relaxing it with the learned potential PET-OMat"}, "values": {"net_doping_per_cm3": [1e+18, 1e+19, 1e+20, 1e+21], "seebeck_coefficient_microvolt_per_K": {"300 K": [358, 224, 83, 31], "600 K": [-195, 38, 155, 59], "900 K": [-179, -136, 136, 80]}, "seebeck_coefficient_with_scattering_by_density_of_states_microvolt_per_K": {"300 K": [352, 174, 35, 8], "600 K": [91, 171, 82, 13], "900 K": [-8, 24, 100, 18]}, "seebeck_coefficient_by_axis_microvolt_per_K": {"a": {"300 K": [412, 224, 82, 32], "600 K": [324, 297, 158, 57], "900 K": [277, 274, 208, 76]}, "c": {"300 K": [296, 224, 83, 31], "600 K": [-333, -128, 151, 60], "900 K": [-282, -257, 63, 85]}}, "conductivity_over_relaxation_time_1e18_per_ohm_m_s": {"300 K": [0.053, 0.5, 4.5, 33], "600 K": [0.82, 0.83, 4.3, 31], "900 K": [3.4, 3.2, 4.5, 29]}, "conductivity_over_relaxation_time_by_axis_1e18_per_ohm_m_s": {"a": {"300 K": [0.043, 0.42, 3.7, 27], "600 K": [0.26, 0.49, 3.5, 26], "900 K": [0.94, 1.1, 3.4, 24]}, "c": {"300 K": [0.074, 0.65, 6.0, 43], "600 K": [1.9, 1.5, 5.7, 42], "900 K": [8.3, 7.4, 6.8, 39]}}, "undoped_seebeck_coefficient_microvolt_per_K": {"300 K": -316, "600 K": -220, "900 K": -183}, "undoped_seebeck_coefficient_with_scattering_by_density_of_states_microvolt_per_K": {"300 K": 269, "600 K": 71, "900 K": -12}, "undoped_seebeck_coefficient_by_axis_microvolt_per_K": {"a": {"300 K": 501, "600 K": 323, "900 K": 277}, "c": {"300 K": -521, "600 K": -347, "900 K": -284}}, "undoped_conductivity_over_relaxation_time_1e18_per_ohm_m_s": {"300 K": 0.023, "600 K": 0.84, "900 K": 3.4}, "undoped_conductivity_over_relaxation_time_by_axis_1e18_per_ohm_m_s": {"a": {"300 K": 0.0068, "600 K": 0.24, "900 K": 0.92}, "c": {"300 K": 0.055, "600 K": 2.0, "900 K": 8.4}}, "undoped_carriers_of_each_sign_per_cm3": {"300 K": 1.5e+17, "600 K": 5.9e+18, "900 K": 2.6e+19}, "fermi_level_below_the_valence_band_top_eV": {"300 K": [-0.06, 0.01, 0.13, 0.41], "600 K": [-0.08, -0.04, 0.1, 0.4], "900 K": [-0.07, -0.05, 0.06, 0.37]}, "conductivity_mass_in_electron_masses": {"300 K": [0.56, 0.57, 0.63, 0.87], "600 K": [0.62, 0.62, 0.67, 0.9], "900 K": [0.69, 0.7, 0.73, 0.98]}, "seebeck_mass_in_electron_masses": {"300 K": [0.55, 0.55, 0.62, 1.1], "600 K": [0.63, 0.63, 0.71, 1.0], "900 K": [0.74, 0.74, 0.79, 0.93]}, "highest_power_factor_over_relaxation_time_1e10_W_per_m_K2_s": {"300 K": 3.8, "600 K": 13, "900 K": 22}, "doping_at_that_power_factor_per_cm3": {"300 K": 3e+20, "600 K": 4e+20, "900 K": 5e+20}, "seebeck_coefficient_at_that_power_factor_microvolt_per_K": {"300 K": 54, "600 K": 93, "900 K": 115}, "with_a_coefficient_of_at_least_100_microvolt_per_K": {"highest_power_factor_over_relaxation_time_1e10_W_per_m_K2_s": {"300 K": 3.1, "600 K": 13}, "doping_at_that_power_factor_per_cm3": {"300 K": 4e+19, "600 K": 3e+20}, "seebeck_coefficient_at_that_power_factor_microvolt_per_K": {"300 K": 127, "600 K": 100}}, "gap_of_these_bands_eV": 0.27}, "ground_state": {"method": "r²SCAN+rVV10", "program": "dft", "energy_above_hull_meV_per_atom": 9, "magnetic_order": "none"}, "notes_on_the_results": {"notes": ["The undoped crystal's own electrons and holes change the coefficient by 10 μV/K or more up to 10¹⁸ per cm³ at 300 K, up to 10¹⁹ at 600 K and up to 10²⁰ at 900 K, and the second set's often at heavier doping and lower temperature too. Those values, of which some even have their sign reversed, hang on the gap, and on giving electrons and holes the same relaxation time. r²SCAN usually makes a gap too narrow. HSE06 gives these bands a gap of 0.57 eV.", "The bands have a gap of 0.27 eV, against a gap of 0.35 eV without spin–orbit coupling.", "Within 0.3 eV of their top, the valence bands have maxima at Γ (one valley) and at Γ (one valley, 0.17 eV lower).", "The undoped values hang on the gap, and the coefficient above all on the assumption that electrons and holes have the same relaxation time. At 300 and 600 K the two sets disagree even in its sign, so the bands alone don't settle it.", "The highest power factor is sought among the dopings of 10¹⁷ to 10²¹ per cm³ that give the coefficient the carriers' own sign, and leave the Fermi level within 0.5 eV of the gap. At 300 and 600 K its coefficient is under 100 μV/K in size, so the carriers' own conduction of heat would leave a poor thermoelectric.", "The remaining notes are on the crystal's structure and ground state.", "The crystal lies 9 meV per atom above another structure of this formula, one from our own calculations in space group P6_3/mmc.", "In r²SCAN+rVV10, a gap as narrow as this crystal's is often half the real one, or less."]}, "run_times": {"this_property": ["r²SCAN single point, 2 runs (12 atoms): 14 s (36 k-points) and 25 s (150 k-points) on 4 vCPUs (AMD EPYC).", "r²SCAN single point with band energies (12 atoms, 80 k-points, bands at 64 k-points): 14 s on 16 vCPUs (AMD EPYC).", "r²SCAN single point with band energies, 2 runs (12 atoms, 80 k-points): 29 s (bands at 22 k-points) and 29 s (bands at 21 k-points) on 4 vCPUs (AMD EPYC).", "r²SCAN+SOC single point with band energies, 4 runs (12 atoms, 80 k-points): from 33 s (bands at 20 k-points) to 2.9 min (bands at 241 k-points) on 16 vCPUs (AMD EPYC), summing to 5.2 min.", "BoltzTraP2, band interpolation and Boltzmann transport (12 atoms, 18 bands, 393 irreducible k-points): 10 s on 4 vCPUs (AMD EPYC).", "BoltzTraP2, band interpolation and search for valleys (12 atoms, 18 bands, 393 irreducible k-points): 8 s on 4 vCPUs (AMD EPYC).", "Together these used 95 vCPU-minutes."]}}